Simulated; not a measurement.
{"formula": "Ba2Si", "space_group": "Pnma", "property": "surface energy and band edges", "of": {"face": "(1 0 0)", "termination": "Ba, with Ba at 1.08 Å and 2 Si at 1.96 Å beneath it as cut"}, "method": {"name": "r²SCAN on a slab, with HSE06 for the band edges that are marked so", "program": "dft", "known_error": "In our tests on ten faces, ionisation energies were on average 0.4 eV off in HSE06 and 0.8 in r²SCAN, and up to 1.1 and 1.7 too low (MgO), and seven faces' affinities 0.3 and 0.4 eV off on average, and up to 0.9 and 1.2; the surface energy is untested."}, "notes": ["The cut breaks 11.0 Ba–Si (3.37 to 3.60 Å) bonds per nm², besides 14.6 Ba–Ba (3.93 to 4.07 Å) contacts, for the two new faces together.", "The slab is bare and stoichiometric. A learned potential (PET-OMat) chose its cut and starting positions, from which r²SCAN relaxed it, with its middle held. A reconstruction may have been missed."], "caution": "Some of these results are doubtful; see the notes after them.", "structure": {"cell": {"a": 8.465, "b": 5.411, "c": 10.121}, "sites": [["Ba", "4c", 0.0189, 0.25, 0.1715], ["Ba", "4c", 0.1464, 0.25, 0.5835], ["Si", "4c", 0.2492, 0.25, 0.9003]], "relaxed_in": "r²SCAN", "starting_structure": "a calculated one from the Materials Project", "slab": {"atoms": 36, "thickness_A": 25.4, "surface_cell": {"a": 5.41, "b": 10.12, "gamma": 90.0}}}, "values": {"surface_energy_J_per_m2": 0.52, "ionisation_energy_eV": 1.75, "electron_affinity_eV": 1.6, "ionisation_energy_hse06_eV": 1.84, "electron_affinity_hse06_eV": 1.54, "gap_at_face_eV": 0.16, "tensile_surface_stress_averaged_over_directions_N_per_m": 1.2, "outer_atoms_move_out_from_slab_middle_A": {"Ba": -0.4}}, "ground_state": {"method": "r²SCAN", "program": "dft", "energy_above_hull_meV_per_atom": 0, "magnetic_order": "none"}, "notes_on_the_results": {"notes": ["The ionisation energy lies outside the usual range, so it may be wrong.", "Another cut of this face gives 0.57 J/m².", "The remaining notes are on the crystal's structure and ground state.", "In r²SCAN, a gap as narrow as this crystal's is often half the real one, or less."]}, "run_times": {"this_property": ["The learned potential PET-OMat, first guess at the structure, which DFT may not use (12 atoms): 9 s on 4 vCPUs (AMD EPYC).", "The learned potential PET-OMat, screening and relaxations of candidate slabs, 3 runs (at most 128 atoms): from 57 s (1 face) to 3.8 min (13 faces) on 16 vCPUs (AMD EPYC), summing to 6.0 min.", "r²SCAN relaxation in a fixed cell, 13 runs (cell with vacuum): from 20 s (24 atoms, 15 k-points, 5 steps) to 2.6 min (36 atoms, 21 k-points, 6 steps) on 16 vCPUs (Intel Xeon), summing to 13 min.", "r²SCAN single point, 14 runs: from 13 s (12 atoms, 500 k-points) to 3.5 min (36 atoms, 50 k-points, cell with vacuum) on 16 vCPUs, summing to 14 min.", "r²SCAN single point, 8 runs: from 26 s (12 atoms, 108 k-points) to 60 s (24 atoms, 8 k-points, cell with vacuum) on 4 vCPUs (Intel Xeon), summing to 5.0 min.", "r²SCAN single point with band energies, 5 runs (36 atoms, cell with vacuum): from 60 s (18 k-points, bands at 18 k-points) to 2.2 min (50 k-points, bands at 18 k-points) on 16 vCPUs (Intel Xeon), summing to 8.0 min.", "r²SCAN single point with band energies, 2 runs (12 atoms, bands at 1 k-point): 14 s (32 k-points) and 15 s (54 k-points) on 4 vCPUs (Intel Xeon).", "HSE06 single point with band energies, 2 runs (12 atoms, 32 k-points): 14 s (bands at 2 k-points) and 35 s (bands at 4 k-points) on 32 vCPUs (AMD EPYC).", "HSE06 single point, 5 runs (24 atoms, cell with vacuum): from 59 s (6 k-points) to 3.3 min (8 k-points) on 16 vCPUs (Intel Xeon), summing to 10 min.", "Together these used 14 vCPU-hours.", "These runs were for 5 cuts of its faces together."]}}